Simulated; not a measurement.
{"formula": "BaSrH2F6", "space_group": "C2/c", "property": "Bader charges", "method": {"name": "r²SCAN, with Bader's analysis of the density", "program": "our DFT code", "known_error": "In our tests on over 100 crystals, our DFT code's and VASP's mean charges of an element differed by 0.01 e in the median, and by about 0.3 e at most, in perchlorates, where our DFT code's match a calculation with all the electrons."}, "notes": ["A Bader charge is not an oxidation state: in a salt it's usually smaller, and in an alloy it also counts how the atoms share the space.", "Our own script averages the atoms' charges, and gives any maximum of the density on a bond between two like atoms of a non-metal or metalloid to those atoms.", "The remaining notes are on the crystal's structure and ground state.", "The gap of a halide in r²SCAN is typically 25 to 35% too narrow, by our tests."], "structure": {"cell": {"a": 8.638, "b": 9.296, "c": 7.62, "beta": 122.52}, "sites": [["Ba", "4e", 0, 0.1014, 0.25], ["Sr", "4e", 0, 0.6581, 0.25], ["H", "8f", 0.2146, 0.3554, 0.2574], ["F", "8f", 0.1234, 0.4344, 0.1548], ["F", "8f", 0.1422, 0.1208, 0.9921], ["F", "8f", 0.189, 0.2406, 0.6246]], "relaxed_in": "r²SCAN", "starting_structure": "a calculated one from the Alexandria database"}, "values": {"mean_charges_e": {"Ba": 1.73, "Sr": 1.75, "H": 0.73, "F": -0.83}, "mean_basin_volumes_Å3": {"Ba": 23.8, "Sr": 16.2, "H": 0.8, "F": 14.6}}, "ground_state": {"method": "r²SCAN", "program": "our DFT code", "energy_above_hull_meV_per_atom": 35, "magnetic_order": "none"}, "run_times": {"this_property": ["Our DFT code, r²SCAN single point with Bader charges (20 atoms, 160 k-points): 9 s on 16 vCPUs (Intel Xeon)."]}}